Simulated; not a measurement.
{"formula": "HfCu6Zn5", "space_group": "Cmmm", "property": "optical response and colour of a metal", "method": {"name": "r²SCAN", "program": "dft", "known_error": "In our tests on 21 metals, its reflectance near 633 nm missed the measured one by 4 percentage points in the median, but by 19 to 28 in copper, TiN and AuAl₂, and in an earlier test by 38 in VN."}, "notes": ["The spectrum is that of independent particles, without local fields or spin–orbit coupling. The free electrons' damping isn't calculated, but taken as 0.1 eV. The transitions between bands are smeared by 0.1 eV, and their lifetimes, which would smooth peaks and dips, are left out.", "A reflectance is a flat surface's at normal incidence, and the colour is that of its mirror reflection in daylight. They and ε are means over polarisations. The film is free-standing and has that mean ε, and the sunlight is AM1.5G. The sphere is far smaller than the wavelength, and a value for a range is a mean over photon energy.", "r²SCAN puts the filled d bands of Cu too high, so any transitions from them begin too low, in a true metal by some tenths of an eV.", "The lowest plasmon is taken as the first energy at which ε₁ rises through zero with an ε₂ under 2, or under 5 if that zero is sharp. The strongest peak of energy loss can lie far higher. Over 8 eV ε₁ often grazes zero, so the plasmon can be many eV wide, and another zero could have counted. Its energy hasn't been tested against measurement."], "values": {"unscreened_plasma_energy_of_free_electrons_eV": 4.87, "least_unscreened_plasma_energy_over_polarisations_eV": 3.74, "polarisation_of_plasmon_and_onset": "along a", "lowest_plasmon_eV": 14.06, "interband_onset_eV": null, "reflectance_percent": {"450 nm": 62, "550 nm": 64, "633 nm": 64, "650 nm": 64}, "permittivity_at_633_nm": {"ε1": -7.8, "ε2": 29}, "interband_ε2": {"0.5 eV": 58, "0.75 eV": 47, "1 eV": 48, "1.25 eV": 40, "1.5 eV": 30, "2 eV": 28, "3 eV": 12, "5 eV": 7.2}, "plasmonic_quality_−ε1/ε2_at_633_nm": 0.26, "colour_CIELAB": {"L*": 84, "a*": -1, "b*": 2, "C*": 2}, "sunlight_absorbed_by_an_opaque_piece_percent": 34, "daylight_through_a_10_nm_film_percent": 17, "width_of_hyperbolic_range_eV": 0.0, "absorption_of_a_small_sphere_in_water_um2_per_um3": {"400 to 700 nm": 13, "700 to 1350 nm": 4.1}, "mean_interband_ε2_from_800_to_2500_nm": 44}, "structure": {"cell": {"a": 4.25, "b": 12.618, "c": 5.908}, "sites": [["Hf", "2a", 0, 0, 0], ["Cu", "4l", 0, 0.5, 0.2625], ["Cu", "8n", 0, 0.1742, 0.262], ["Zn", "2d", 0, 0, 0.5], ["Zn", "4i", 0, 0.3344, 0], ["Zn", "4j", 0, 0.3395, 0.5]], "relaxed_in": "r²SCAN", "starting_structure": "a calculated one from the Alexandria database"}, "ground_state": {"method": "r²SCAN", "program": "dft", "energy_above_hull_meV_per_atom": 65, "magnetic_order": "none"}, "notes_on_the_results": {"notes": ["The free electrons' plasma energy is 4.87 eV (5.8 along a, 3.7 along b and 4.9 along c). The plasmon is given for light polarised along a, where the crystal conducts best. That polarisation's ε₁ first rises through zero at 2.85 eV, but with an ε₂ of 14 that is too damped to count as a plasmon. The lowest zero that is sharp, or has little loss, is the plasmon at 14.06 eV.", "For light polarised along a, the ε₂ of the transitions between bands is already over 1 at 0.3 eV, the lowest energy that is looked at, so no onset is given. A clear window, in which it stays under 1 just above the plasmon, is looked for only where the plasmon lies under 5 eV.", "At 633 nm, by axis, ε is −0.54 + 20i along a, −7.0 + 43i along b and −16 + 25i along c. Depending on the polarisation, it reflects 54% along a, 68% along b and 71% along c, a contrast of 16 points by the unrounded values.", "The absorption of a small sphere of it in water has no strong, clear peak between 0.5 and 5 eV, but rises to 77 μm² per μm³ by 5 eV. The sphere's plasmon needs ε₁ near −3.5 and a small ε₂.", "From 0.70 eV to 1.22 eV, ε₁ is negative for one polarisation and positive for another, and that is the widest of several such stretches. But to count as hyperbolic it has to be larger in size than ε₂ in both, and no such range is 0.05 eV wide. Within that stretch it comes nearest at 0.88 eV, where ε is −32 + 36i along a, 3.7 + 47i along b and 12 + 65i along c.", "The remaining notes are on the crystal's structure and ground state.", "The crystal's relaxation began in space group P2/m with 12 atoms in the primitive cell, and ended within 0.03 Å of the higher symmetry of space group Cmmm."]}, "run_times": {"this_property": ["r²SCAN single point with independent-particle optics (12 atoms, 400 k-points, 200-point k-mesh for the optics, 158 bands, k·p interpolation between the k-points): 77 s on 16 vCPUs (Intel Xeon)."]}}